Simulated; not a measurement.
{"title": "H₂O breaking the last Si–N back bond of (*NH)Si(CH₃)₃, on α-cristobalite SiO₂(101) with 4.9 single silanols per nm²", "sort": "cleavage of the last back bond", "process": "chemical etching, by neutral molecules or atoms in a vacuum, with no ions, light or solvent", "equation": "(*NH)Si(CH₃)₃ + H₂O(g) → *NH₂ + Si(CH₃)₃(OH)(g)", "notation": "A star marks an atom that is bound to the rest of the solid, a dot a dangling bond, and (g) one molecule or atom in the gas.", "surface": "α-cristobalite SiO₂(101) with 4.9 single silanols per nm². In place of one OH, a further Si atom with CH₃, CH₃ and CH₃ was bound to the surface through NH.", "molecules": ["H₂O, water"], "series": [{"series": "A molecule breaks one of a surface atom's bonds (the proton's relay: none; the surface: α-cristobalite SiO₂(101) with 4.9 single silanols per nm²; the site: 1; the bond: to *NH (a back bond); the atom's end groups: (CH₃)₃; the atom's bonds to the solid: 1; the added atom: Si through NH)", "what_changes": "the etchant", "here": "H₂O"}, {"series": "A molecule breaks one of a surface atom's bonds (the etchant: H₂O; the proton's relay: none; the surface: α-cristobalite SiO₂(101) with 4.9 single silanols per nm²; the site: 1; the bond: to *NH (a back bond); the atom's bonds to the solid: 1; the added atom: Si through NH)", "what_changes": "the atom's end groups", "here": "(CH₃)₃"}], "method": {"slab": "The slab was cut from the bulk crystal, with two sheets of tetrahedra. Its lowest layers are held at the bulk's places, and their cut bonds are capped with H. Its top was annealed with the learned potential PET-MAD-S 1.6, and r²SCAN+rVV10 then chose among several forms. For this record DFT relaxed all but the 40 held atoms of the slab's 125 (Si₃₃C₃H₂₅NO₆₃), in a periodic cell of 12.86 by 12.86 Å at 99° (1.63 nm²) that is 25 Å high. The cell's sides and the held atoms' places were set beforehand, with our DFT code, another plane-wave PAW code.", "dft": "Plane-wave PAW DFT in VASP 6.6.1, with a cutoff of 500 eV, the Γ point alone, Gaussian smearing of 0.01 eV and a dipole correction. Each gas is one molecule in a box, at the same cutoff. The PAW datasets are VASP's C_GW_new, H_GW, N_GW_new, O_GW_new and Si, whose projectors are applied in real space on slabs. Structures were converged on r²SCAN+rVV10's own forces, to 0.03 eV/Å unless a doubt says otherwise, by our optimiser, in which a learned potential only chooses the next point. A few later relaxations took BFGS steps instead. Each energy is then a single point from a fresh start, with its total moment held at a whole number. Where a closed shell on a slab had orbitals that polarise easily, or a narrow gap, a start with opposed moments was tried too, and a triplet if that won, if the gap was narrow or, in r²SCAN+rVV10, if one atom had filled and empty levels close together. A molecule with a small gap was tried at other total moments. Other methods began from r²SCAN+rVV10's moments, and on a slab kept an open shell's total. The lowest state is given, and that search can miss a lower one. The values in HSE06-D3(BJ), rev-vdW-DF2 and RPBE are such single points on r²SCAN+rVV10's structures, and not those methods' own minima or saddles. RPBE has no dispersion term, so can put a state that dispersion binds, as it does a large adsorbed molecule, far too high. Short launches in RPBE start each run, seed its spins, and print the charges of r²SCAN+rVV10's orbitals, which they then hold still. Their energies and forces, of which VASP can warn, aren't used. HSE06's exact exchange is on VASP's coarser grid (PRECFOCK = Fast), which by an estimate puts about 1% of such cases off by 0.02 to 0.05 eV, or over 10% of a small value.", "search": "Paths were searched with the potential PET-MAD (PET-MAD-S 1.6, learned from r²SCAN without spin), with D3(BJ) added. From 1 choice of reacting atoms it relaxed 179 poses with the bonds half made, tried to climb from 31 of them to saddles, and drove the bonds from 16 other starts, and found 33 paths, repeats included. 5 of the lowest paths were then tried in DFT. The record gives one that runs downhill from the gas if there is one, and otherwise the lowest, preferring those without side reactions. Each saddle has a negative curvature in DFT, and was followed down on both sides. A lower path, or another reaction altogether, may exist. Any barrier between the gas and the path's start wasn't searched for in DFT. Beside those counts, a second search from 40 new starts, with another learned potential, offered DFT two further paths. The path that is given came from it. The lowest product was also sought by a second search, from new starts.", "clusters": "A value “on a cluster” is the slab's in HSE06-D3(BJ), plus the named method's less HSE06-D3(BJ)'s on C3H15NOSi2, which is cut from each structure around the reacting atoms, with H on its 3 cut bonds. A gas is its own cluster. Those runs are PySCF's, all-electron and scalar-relativistic (X2C), with density fitting and no counterpoise correction. The functionals are in x2c-TZVPPall with added diffuse functions, and the VV10 and rVV10 terms are evaluated on densities that were converged without them. CCSD(T) is on restricted Hartree–Fock orbitals in x2c-TZVPPall, with a frozen core, and without the empty natural orbitals that MP2 and HSE06 hardly fill. MP2 adds those orbitals and the step to x2c-QZVPPall with diffuse functions, without extrapolating. Whatever the cluster leaves out, such as most of a molecule's binding by dispersion, stays the hybrid's. As a test of the cut, the change from r²SCAN+rVV10 to HSE06-D3(BJ) in the barrier differs by 0.01 eV between cluster and slab, or 1% of that value. In six steps of deposition, ωB97M-V's values on a cluster lay a mean 0.07 eV (6%) from its values on the whole slab in our DFT code, mostly binding more, and 0.19 eV (25%) for one adsorption.", "zero_point_terms": "They are harmonic, from the vibrations of 19 atoms at and around the reacting bonds, with all the others held. DFT's are from central differences of 0.03 Å, which soften the turning of an X–H, so that a free H₂'s or HF's reads up to about 200i cm⁻¹. "}, "known_errors": ["Where 17 saddles from the same search were set against experiments, mostly for small molecules on silicon and metals, r²SCAN+rVV10's energy from the gas was off by 0.38 eV on average (70% of their mean size), and too low in 16. Against seven measured activation energies of eliminations from silanes, halodisilanes and germanes in the gas, r²SCAN+rVV10 with zero-point terms was off by 0.18 eV on average (8%), and missed our mark on the changes between like reactions (0.28 eV off, or about 100% of their mean size). On those molecules ωB97M-V (7%) and CCSD(T) (5%) met our marks. The highest step of one atom's removal didn't predict the measured activation energies of eight whole etches of Si and SiO₂, and missed our mark. Three of those, all by halogens or their atoms, had a stage for which no path to a stable product was found, and the other five were off by 0.8 eV on average (about 80%). These checks, and any counts of repeated searches, are from calculations in our DFT code, another code. The quickest 26 of 28 steps that were searched afresh in both codes had the same sort of outcome, though in one a search found only a part of the path. Their r²SCAN+rVV10 barriers and other energies differed by a mean 0.018 eV (under 2%), and by at most 0.05 eV but for two reaction energies (0.13 and 0.28 eV), whose searches probably found different products. The other 2 weren't compared.", "In a random 44 steps with a whole barrier, a harder search from another seed moved that by a mean 0.04 eV (3%), and lowered no highest saddle by over 0.05 eV, but in two it found only a barrier 0.3 or 0.5 eV (5 or 48%) higher. Of eight with a partial or stray path, it lowered one by 1.05 eV (75% of those barriers' mean). Of 11 with no barrier, it gave a saddle in one. ", "Energies are electronic ones, extrapolated to no smearing, with no zero-point, thermal or entropy terms and no spin–orbit coupling. They hold for this slab and coverage, and the slab's size wasn't varied for this case."], "doubts": ["Some of these results are doubtful; see the notes after them."], "reacting_bonds": {"mechanism_searched": "The reacting Si atom gains OH, and the N atom from which it parts gains H.", "site_and_mechanism": "directly", "bonds_to_form": ["Si112–O126", "N111–H127"], "bonds_to_break": ["O126–H127", "Si112–N111"]}, "outcome": "One saddle was found on the path.", "values": [{"quantity": "barrier", "definition": "The energy of the saddle less that of the adsorbed complex. The path itself starts 0.21 eV above the latter, and no barrier between those two was calculated.", "eV": {"r²SCAN+rVV10": 1.22, "CCSD(T) on a cluster": 1.26, "HSE06-D3(BJ)": 1.3, "rev-vdW-DF2": 1.17, "RPBE": 1.3, "ωB97M-V on a cluster": 1.22}, "agreement": "The slab's 3 methods with dispersion span 0.13 eV, or 11% of r²SCAN+rVV10's value.", "zero_point_term_to_add_eV": {"r²SCAN+rVV10": 0.06}}, {"quantity": "saddle's energy from the gas", "definition": "The energy of the saddle less that of the reactants apart. It's negative where the saddle lies below the gas's level.", "eV": {"r²SCAN+rVV10": 0.48, "CCSD(T) on a cluster": 0.61, "HSE06-D3(BJ)": 0.61, "rev-vdW-DF2": 0.51, "RPBE": 1.08, "ωB97M-V on a cluster": 0.56}, "agreement": "The slab's 3 methods with dispersion agree on the sign, and span 0.13 eV, or 27% of r²SCAN+rVV10's value. RPBE, without dispersion, has the same sign as r²SCAN+rVV10.", "zero_point_term_to_add_eV": {"r²SCAN+rVV10": 0.16}}, {"quantity": "reverse barrier", "definition": "The energy of the saddle less that of the path's end.", "eV": {"r²SCAN+rVV10": 1.09, "CCSD(T) on a cluster": 1.13, "HSE06-D3(BJ)": 1.12, "rev-vdW-DF2": 0.98, "RPBE": 1.42, "ωB97M-V on a cluster": 1.11}, "agreement": "The slab's 3 methods with dispersion span 0.14 eV, or 13% of r²SCAN+rVV10's value.", "zero_point_term_to_add_eV": {"r²SCAN+rVV10": 0.09}}, {"quantity": "adsorption energy", "definition": "The energy of the adsorbed complex less that of the reactants apart. It's negative where the gas binds, before it reacts. Only places near the reacting sites were searched.", "eV": {"r²SCAN+rVV10": -0.74, "CCSD(T) on a cluster": -0.64, "HSE06-D3(BJ)": -0.69, "rev-vdW-DF2": -0.66, "RPBE": -0.22, "ωB97M-V on a cluster": -0.66}, "agreement": "The slab's 3 methods with dispersion agree on the sign, and span 0.08 eV, or 11% of r²SCAN+rVV10's value. RPBE, without dispersion, has the same sign as r²SCAN+rVV10.", "zero_point_term_to_add_eV": {"r²SCAN+rVV10": 0.1}}, {"quantity": "reaction energy", "definition": "The energy of the products apart less that of the reactants apart. It's negative where the step releases energy. The surface after was relaxed from this path's end, and may not be in its lowest form.", "eV": {"r²SCAN+rVV10": 0.07, "CCSD(T) on a cluster": 0.15, "HSE06-D3(BJ)": 0.17, "rev-vdW-DF2": 0.15, "RPBE": -0.39, "ωB97M-V on a cluster": 0.13}, "agreement": "The slab's 3 methods with dispersion agree on the sign, and span 0.10 eV. RPBE, without dispersion, has the opposite sign to r²SCAN+rVV10.", "zero_point_term_to_add_eV": {"r²SCAN+rVV10": 0.01}}, {"quantity": "reaction energy to the lowest product found", "definition": "The same equation's energy, to the lowest product of a separate search over sites and conformers, which a learned potential proposed and DFT relaxed. No path to that product was calculated. This case's series take this value. Its route or site: directly. In it N111 is bonded to H127, H125 and Si81; H127 is bonded to N111.", "eV": {"r²SCAN+rVV10": -0.17, "HSE06-D3(BJ)": -0.02, "rev-vdW-DF2": -0.12, "RPBE": -0.49}, "agreement": "The slab's 3 methods with dispersion agree on the sign, and span 0.15 eV, or 88% of r²SCAN+rVV10's value. RPBE, without dispersion, has the same sign as r²SCAN+rVV10."}, {"quantity": "reaction energy before anything leaves", "definition": "The energy of the path's end less that of the reactants apart. In r²SCAN+rVV10 the path's end lies 0.24 eV above the lowest adsorbed product found.", "eV": {"r²SCAN+rVV10": -0.61, "CCSD(T) on a cluster": -0.52, "HSE06-D3(BJ)": -0.51, "rev-vdW-DF2": -0.47, "RPBE": -0.35, "ωB97M-V on a cluster": -0.55}, "agreement": "The slab's 3 methods with dispersion agree on the sign, and span 0.14 eV, or 23% of r²SCAN+rVV10's value. RPBE, without dispersion, has the same sign as r²SCAN+rVV10.", "zero_point_term_to_add_eV": {"r²SCAN+rVV10": 0.07}}, {"quantity": "desorption energy of what leaves", "definition": "The energy of the products apart less that of the path's end. It includes the surface's relaxation afterwards, and no barrier to it was searched for. In r²SCAN+rVV10 its surface after the step lies 0.23 eV above the lowest product found, so a better way to the gas may need up to that much less. In r²SCAN+rVV10 the path's end lies 0.24 eV above the lowest adsorbed product found.", "eV": {"r²SCAN+rVV10": 0.67, "CCSD(T) on a cluster": 0.67, "HSE06-D3(BJ)": 0.68, "rev-vdW-DF2": 0.62, "RPBE": -0.04, "ωB97M-V on a cluster": 0.67}, "agreement": "The slab's 3 methods with dispersion agree on the sign, and span 0.06 eV, or 9% of r²SCAN+rVV10's value. RPBE, without dispersion, has the opposite sign to r²SCAN+rVV10.", "zero_point_term_to_add_eV": {"r²SCAN+rVV10": -0.06}}, {"quantity": "reaction energy to the lowest adsorbed product found", "definition": "The energy of a lower form of the path's end less that of the reactants apart. DFT had met it in this case's searches, and relaxed it again, but no path to it is given. The atoms that are to leave lie up to 8.2 Å from their places at the path's end, and the others up to 1.7 Å. No bond's length differs by over 15%.", "eV": {"r²SCAN+rVV10": -0.84, "HSE06-D3(BJ)": -0.72, "rev-vdW-DF2": -0.74, "RPBE": -0.51}, "agreement": "The slab's 3 methods with dispersion agree on the sign, and span 0.12 eV, or 14% of r²SCAN+rVV10's value. RPBE, without dispersion, has the same sign as r²SCAN+rVV10.", "zero_point_term_to_add_eV": {"r²SCAN+rVV10": 0.08}}, {"quantity": "desorption energy from the lowest adsorbed product found", "definition": "The energy of the products apart less that of this adsorbed product. It includes the surface's relaxation afterwards, and no barrier to it was searched for. Here the surface was relaxed from this product, and in r²SCAN+rVV10 lies 0.23 eV below the path's own surface after the step.", "eV": {"r²SCAN+rVV10": 0.68, "HSE06-D3(BJ)": 0.7, "rev-vdW-DF2": 0.63, "RPBE": 0.01}, "agreement": "The slab's 3 methods with dispersion agree on the sign, and span 0.07 eV, or 10% of r²SCAN+rVV10's value.", "zero_point_term_to_add_eV": {"r²SCAN+rVV10": -0.05}}], "rate_constants": {"about": "log₁₀ of rates in s⁻¹ over one saddle at one site, by harmonic transition-state theory. Each takes its method's energies, and r²SCAN+rVV10's quantum vibrations of the atoms that the zero-point terms cover, with those under 50 cm⁻¹ raised to that. The spread is that of the methods with dispersion. It isn't the whole error, since tunnelling, other paths, anharmonic motion and the other atoms' entropy are left out. None is given where a barrier is too low for the theory, or from a molecule that the method binds by under 3kT. They haven't been checked against measurements, and aren't rates of growth or etching.", "tables": [{"of": "From the gas over the saddle. It's for a free site and an ideal gas at 1 Torr, and holds while adsorbed molecules mostly desorb again. None is given where they would mostly fill the site.", "rates": [{"celsius": 25, "log10_per_second": {"r²SCAN+rVV10": null, "CCSD(T) on a cluster": -11.4, "HSE06-D3(BJ)": null, "rev-vdW-DF2": -9.6, "RPBE": -19.2, "ωB97M-V on a cluster": -10.5}}, {"celsius": 250, "log10_per_second": {"r²SCAN+rVV10": -5.0, "CCSD(T) on a cluster": -6.2, "HSE06-D3(BJ)": -6.2, "rev-vdW-DF2": -5.2, "RPBE": -10.7, "ωB97M-V on a cluster": -5.7}, "spread_in_decades": 1.2}, {"celsius": 600, "log10_per_second": {"r²SCAN+rVV10": -2.6, "CCSD(T) on a cluster": -3.4, "HSE06-D3(BJ)": -3.4, "rev-vdW-DF2": -2.8, "RPBE": -6.1, "ωB97M-V on a cluster": -3.1}, "spread_in_decades": 0.8}]}, {"of": "From the adsorbed complex over the saddle. The molecule can desorb instead, so this doesn't rank gases by how readily they react.", "rates": [{"celsius": 25, "log10_per_second": {"r²SCAN+rVV10": -10.2, "CCSD(T) on a cluster": -10.8, "HSE06-D3(BJ)": -11.4, "rev-vdW-DF2": -9.3, "RPBE": -11.5, "ωB97M-V on a cluster": -10.1}, "spread_in_decades": 2.1}, {"celsius": 250, "log10_per_second": {"r²SCAN+rVV10": -1.1, "CCSD(T) on a cluster": -1.4, "HSE06-D3(BJ)": -1.8, "rev-vdW-DF2": -0.6, "RPBE": null, "ωB97M-V on a cluster": -1.1}, "spread_in_decades": 1.2}, {"celsius": 600, "log10_per_second": {"r²SCAN+rVV10": 3.7, "CCSD(T) on a cluster": 3.5, "HSE06-D3(BJ)": 3.3, "rev-vdW-DF2": 4.0, "RPBE": null, "ωB97M-V on a cluster": 3.7}, "spread_in_decades": 0.7}]}, {"of": "Backwards from the path's end over the saddle. The molecule can desorb instead, so this doesn't rank gases by how readily they react.", "rates": [{"celsius": 25, "log10_per_second": {"r²SCAN+rVV10": -9.0, "CCSD(T) on a cluster": -9.7, "HSE06-D3(BJ)": -9.5, "rev-vdW-DF2": -7.1, "RPBE": null, "ωB97M-V on a cluster": -9.3}, "spread_in_decades": 2.6}, {"celsius": 250, "log10_per_second": {"r²SCAN+rVV10": -0.9, "CCSD(T) on a cluster": -1.3, "HSE06-D3(BJ)": -1.1, "rev-vdW-DF2": 0.2, "RPBE": null, "ωB97M-V on a cluster": -1.1}, "spread_in_decades": 1.5}, {"celsius": 600, "log10_per_second": {"r²SCAN+rVV10": 3.4, "CCSD(T) on a cluster": 3.1, "HSE06-D3(BJ)": 3.2, "rev-vdW-DF2": 4.0, "RPBE": null, "ωB97M-V on a cluster": 3.3}, "spread_in_decades": 0.9}]}]}, "notes": ["Where two minima follow each other on the path, the saddle between them wasn't located. They can differ in conformation or in bonding.", "Si112–N111 parted between intermediate 1 and the path's end, along a rough scan that rose by 0.01 eV at most and stayed below the highest saddle."], "states": {"about": "All of these are r²SCAN+rVV10's, unless a key names another method. An atom's number is its place in the cell, and a bonded neighbour is any atom within about 1.3 times the sum of the covalent radii, which at a saddle can be a mere contact. Energies count from the surface before the step, with any arriving gas far away. An imaginary wavenumber is from DFT's curvature along a direction that the optimiser's model gave, so its size is roughly a lower limit. Stiff vibrations are the harmonic ones above 1300 cm⁻¹, of the atoms around the reacting bonds alone. A slab's gap and edges are those of the whole thin slab at its k-points, surface states and underside included, so they aren't the material's own. Where a molecule has no bound empty level, its LUMO is a state of its box. The dipole is the whole cell's, and is positive where its positive end is on top. Bader's charges are from VASP's smooth valence density, in basins that critic2 found, and in tests lay up to 0.23 e from those of our DFT code (about 6% of Si's, and 10% of H's). ", "in_order": [{"state": "the surface before the step", "is": "a minimum", "lengths_Å": {"Si112–N111": 1.76}, "bonded_neighbours_Å": {"N111": "H125 1.02, Si81 1.70, Si112 1.76", "Si112": "N111 1.76, C121 1.86, C117 1.86, C113 1.86"}, "bader_charges_e": {"N111": -2.01, "Si112": 2.87}, "gap_eV": {"r²SCAN+rVV10": 5.39, "HSE06-D3(BJ)": 6.23}, "band_edges_from_the_vacuum_eV": {"r²SCAN+rVV10": {"highest_filled": -6.77, "lowest_empty": -1.38}, "HSE06-D3(BJ)": {"highest_filled": -7.44, "lowest_empty": -1.21}}, "dipole_e_Å": 0.12, "angles_deg": {"Si112–N111–Si81": 125}}, {"state": "the arriving gas", "is": "a molecule of H₂O", "lengths_Å": {"O126–H127": 0.96}, "stiff_vibrations_per_cm": [1629, 3778, 3882], "bonded_neighbours_Å": {"O126": "H127 0.96, H128 0.96", "H127": "O126 0.96"}, "bader_charges_e": {"O126": -1.25, "H127": 0.62}, "homo_lumo_gap_eV": {"r²SCAN+rVV10": 7.19, "HSE06-D3(BJ)": 7.95}}, {"state": "the adsorbed complex", "is": "a minimum off the path, the lowest that was found with the gas whole, which may lie at another site", "energy_eV": -0.74, "lengths_Å": {"O126–H127": 1.0, "O126–H102": 1.73, "H127–N111": 1.82}, "bonded_neighbours_Å": {"H102": "O98 0.98", "N111": "H125 1.02, Si81 1.71, Si112 1.77", "O126": "H128 0.96, H127 1.00", "H127": "O126 1.00"}, "bader_charges_e": {"H102": 0.7, "N111": -1.98, "O126": -1.32, "H127": 0.66, "sum over the atoms from the gas": -0.01}, "gap_eV": {"r²SCAN+rVV10": 5.74, "HSE06-D3(BJ)": 6.47}, "dipole_e_Å": 0.41}, {"state": "the path's start", "is": "a minimum", "energy_eV": -0.53, "lengths_Å": {"Si112–O126": 3.57, "N111–H127": 1.81, "O126–H127": 1.0, "Si112–N111": 1.78}}, {"state": "the saddle", "is": "a saddle", "energy_eV": 0.48, "lengths_Å": {"Si112–O126": 2.15, "N111–H127": 1.03, "O126–H127": 2.23, "Si112–N111": 1.94}, "angles_deg": {"H127–O126–Si112": 69, "N111–Si112–O126": 79, "O126–H127–N111": 100, "Si112–N111–H127": 110}, "bonded_neighbours_Å": {"N111": "H125 1.02, H127 1.03, Si81 1.80, Si112 1.94", "Si112": "C113 1.87, C121 1.88, C117 1.91, N111 1.94, O126 2.15", "O126": "H128 0.96, Si112 2.15", "H127": "N111 1.03"}, "bader_charges_e": {"N111": -1.75, "Si112": 2.85, "O126": -1.34, "H127": 0.53}, "gap_eV": {"r²SCAN+rVV10": 5.02, "HSE06-D3(BJ)": 5.71}, "dipole_e_Å": 0.2}, {"state": "intermediate 1", "is": "a minimum", "energy_eV": 0.46, "lengths_Å": {"Si112–O126": 1.92, "N111–H127": 1.03, "O126–H127": 2.29, "Si112–N111": 2.05}}, {"state": "the path's end", "is": "a minimum", "energy_eV": -0.61, "lengths_Å": {"Si112–O126": 1.7, "N111–H127": 1.01, "O126–H127": 3.41, "Si112–N111": 3.64}, "bonded_neighbours_Å": {"N111": "H125 1.01, H127 1.01, Si81 1.70", "Si112": "O126 1.70, C113 1.85, C121 1.86, C117 1.87", "O126": "H128 0.96, Si112 1.70", "H127": "N111 1.01"}, "bader_charges_e": {"N111": -1.66, "Si112": 2.88, "O126": -1.44, "H127": 0.48}, "gap_eV": {"r²SCAN+rVV10": 5.56, "HSE06-D3(BJ)": 6.31}, "dipole_e_Å": 0.73}, {"state": "the surface after the step", "is": "a minimum", "lengths_Å": {"N111–H127": 1.01}, "stiff_vibrations_per_cm": [1572, 3551, 3653], "bonded_neighbours_Å": {"N111": "H125 1.01, H127 1.01, Si81 1.68", "H127": "N111 1.01"}, "bader_charges_e": {"N111": -1.71, "H127": 0.49}, "gap_eV": {"r²SCAN+rVV10": 5.33, "HSE06-D3(BJ)": 6.14}, "band_edges_from_the_vacuum_eV": {"r²SCAN+rVV10": {"highest_filled": -6.55, "lowest_empty": -1.22}, "HSE06-D3(BJ)": {"highest_filled": -7.35, "lowest_empty": -1.21}}, "dipole_e_Å": 0.34}, {"state": "the leaving gas", "is": "a molecule of SiC₃H₁₀O", "lengths_Å": {"Si112–O126": 1.66}, "bonded_neighbours_Å": {"Si112": "O126 1.66, C113 1.86, C121 1.87, C117 1.87", "O126": "H128 0.96, Si112 1.66"}, "bader_charges_e": {"Si112": 2.91, "O126": -1.45}, "homo_lumo_gap_eV": {"r²SCAN+rVV10": 6.55, "HSE06-D3(BJ)": 6.94}}]}, "structures": {"about": "Positions in Å of the reacting groups and the atoms that hold them, with the vacuum along +z. The minima and saddles are r²SCAN+rVV10's. The slab is periodic in its plane, so two bonded atoms may be printed a cell apart.", "the path's start": "Si81 5.14 12.27 12.82; N111 4.99 11.75 14.45; Si112 5.38 12.91 15.76; C113 7.24 12.99 15.91; H114 7.73 12.45 15.10; H115 7.59 14.02 15.87; H116 7.59 12.55 16.85; C117 4.64 14.58 15.42; H118 5.01 15.01 14.48; H119 3.55 14.56 15.36; H120 4.91 15.28 16.22; C121 4.59 12.18 17.29; H122 4.77 12.84 18.15; H123 3.51 12.09 17.18; H124 4.99 11.20 17.55; H125 4.09 11.29 14.60; O126 6.46 9.53 15.34; H127 6.04 10.36 14.98; H128 6.22 9.50 16.27", "the saddle": "Si81 5.11 12.18 12.71; N111 4.85 11.33 14.27; Si112 6.04 11.56 15.78; C113 7.86 11.78 15.42; H114 8.06 11.59 14.36; H115 8.19 12.80 15.63; H116 8.46 11.08 15.99; C117 5.45 13.37 15.96; H118 5.70 14.01 15.11; H119 4.37 13.46 16.14; H120 5.94 13.81 16.84; C121 5.36 10.86 17.39; H122 5.03 11.65 18.06; H123 4.50 10.21 17.19; H124 6.10 10.25 17.91; H125 3.94 11.64 14.61; O126 6.41 9.50 15.30; H127 4.74 10.32 14.07; H128 6.31 9.04 16.14", "the path's end": "Si81 5.09 12.26 12.80; N111 4.97 11.51 14.32; Si112 7.39 10.37 16.79; C113 8.32 11.41 15.58; H114 7.70 11.67 14.71; H115 8.64 12.35 16.04; H116 9.22 10.91 15.22; C117 5.92 11.24 17.57; H118 5.98 12.32 17.41; H119 4.98 10.89 17.13; H120 5.88 11.07 18.64; C121 8.51 9.72 18.13; H122 8.90 10.54 18.74; H123 7.98 9.05 18.81; H124 9.36 9.18 17.71; H125 4.91 12.10 15.14; O126 6.85 9.04 15.90; H127 4.31 10.74 14.40; H128 6.44 8.32 16.40"}, "notes_on_the_results": {"doubts": ["Another proposed path, which might be lower, came to nothing in DFT. The path has a hump, at which no saddle was found."]}, "run_times": ["relaxations with the learned potential PET-MAD and D3(BJ) (125 atoms): 203 s on 8 vCPUs (Intel Xeon).", "search for the step's paths with the learned potential PET-MAD and D3(BJ) (128 atoms): 8,911 s on 16 vCPUs (AMD EPYC).", "starts for a second search with the learned potential PET-MAD and D3(BJ) (128 atoms): 447 s on 8 vCPUs (AMD EPYC).", "searches for saddles and their ends with a learned potential, and not DFT (128 atoms): 82 s on one shared H100.", "single points on a second search's paths with the learned potential PET-MAD and D3(BJ) (128 atoms): 359 s on 4 vCPUs (AMD EPYC).", "search for the lowest product with the learned potential PET-MAD and D3(BJ) (128 atoms): 314 s on 16 vCPUs (Intel Xeon).", "first guesses at the step's saddles with the learned potential PET-MAD and D3(BJ) (128 atoms): 560 s on 16 vCPUs (AMD EPYC).", "relaxations with a learned potential, and not DFT (113 atoms): 21 s on one shared H100.", "checks of the proposed structures with the learned potential PET-MAD and D3(BJ) (128 atoms): 65 s on 8 vCPUs (AMD EPYC).", "single points of a molecule or a capped cluster in HSE06-D3(BJ), ωB97M-V, r²SCAN+rVV10, in a triple-zeta basis, in PySCF, 7 runs (3 to 22 atoms): 12 to 128 s each on 8 vCPUs (AMD EPYC, Intel Xeon).", "CCSD(T) of a molecule or a capped cluster in a triple-zeta basis, with MP2 in a quadruple-zeta one, in PySCF, 4 runs (3 to 19 atoms): 6 to 205 s each on 8 vCPUs (AMD EPYC, Intel Xeon).", "CCSD(T) of a molecule or a capped cluster in a triple-zeta basis, with MP2 in a quadruple-zeta one, in PySCF, 3 runs (22 atoms): 252 to 372 s each on 16 vCPUs (AMD EPYC)."]}